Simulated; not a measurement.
{"formula": "HfIrZn2", "space_group": "Pmmn", "property": "relaxed structure and formation energy", "method": {"name": "r²SCAN", "program": "dft", "known_error": "On alloys and other crystals with few anions or none in our tests, it missed measured formation enthalpies by 0.05 eV per atom and volumes by 1.5% on average. Its competing phases and elements may have used any of our builds. Put on one zero, their energies agreed within 0.13 meV per atom in nine of ten, but about one magnetic run in fifty ended in another state."}, "notes": ["A learned potential took the relaxation's first steps, and DFT finished it. No distortion of lower symmetry was looked for, except any that an order of spins or orbitals brings, so the crystal may be unstable against one.", "The values with spin–orbit coupling rest on a further run, with no atom moved. All the others leave it out.", "The hull is built from a list of measured and predicted phases of these elements, in the same method. Most of those were relaxed by a learned potential and then loosely by DFT, which in a few left the potential's cell as it was.", "In our tests the cohesive energies of 22 transition metals missed by 0.4 eV per atom on average, and a compound carries its elements' errors in proportion.", "The states at the Fermi level are averaged over about 0.1 eV.", "The formation energy is relative to hcp Hf, fcc Ir and hcp Zn.", "Our list of phases has no other structure of this formula, so none was compared."], "structure": {"origin_choice": 2, "cell": {"a": 4.506, "b": 5.663, "c": 4.854}, "sites": [["Hf", "2a", 0.25, 0.25, 0.1261], ["Ir", "2b", 0.25, 0.75, 0.1827], ["Zn", "4e", 0.25, 0.5093, 0.6484]], "relaxed_in": "r²SCAN", "before_relaxation": {"source": "a calculated one from the Alexandria database", "space_group": "Pmmn", "origin_choice": 2, "cell": {"a": 4.561, "b": 5.688, "c": 4.909}, "sites": [["Hf", "2a", 0.25, 0.25, 0.124], ["Ir", "2b", 0.25, 0.75, 0.1781], ["Zn", "4e", 0.25, 0.5095, 0.6471]]}}, "values": {"formation_energy_eV_per_atom": -0.553, "energy_above_hull_meV_per_atom": 80, "cohesive_energy_eV_per_atom": 4.66, "band_gap_eV": 0.0, "states_at_fermi_level_per_eV_per_atom": 0.35, "unenhanced_sommerfeld_coefficient_mJ_per_K2_per_mol_of_atoms": 0.82, "density_g_per_cm3": 13.45, "volume_Å3_per_atom": 15.48, "magnetic_order": "none", "formation_energy_with_spin_orbit_eV_per_atom": -0.551, "band_gap_with_spin_orbit_eV": 0.0, "states_at_fermi_level_with_spin_orbit_per_eV_per_atom": 0.36, "dimensions_of_bonding": 3, "is_polar": false, "nearest_neighbours_Å": {"Ir–Zn": 2.64, "Hf–Ir": 2.71}, "neighbours": {"Hf": "4 Ir (2 at 2.71 and 2 at 2.84 Å) and 8 Zn (2 at 2.74, 4 at 2.85 and 2 at 2.93 Å) [anticuboctahedron]", "Ir": "8 Zn (2 at 2.64, 4 at 2.81 and 2 at 2.93 Å) and 4 Hf (2 at 2.71 and 2 at 2.84 Å) [anticuboctahedron]", "Zn": "4 Ir (1 at 2.64, 2 at 2.81 and 1 at 2.93 Å), 4 Zn (2 at 2.68, 1 at 2.73 and 1 at 2.94 Å) and 4 Hf (1 at 2.74, 2 at 2.85 and 1 at 2.93 Å) [anticuboctahedron]"}, "shortest_distances_of_other_pairs_Å": {"Hf–Hf": 3.82}, "lowest_mixture_of_other_formulas": [{"formula": "HfIrZn", "space_group": "Cmcm", "share_of_atoms": 0.692, "formation_energy_eV_per_atom": -0.824, "structure_is_from": "OQMD"}, {"formula": "HfIr2Zn20", "space_group": "Fd-3m", "share_of_atoms": 0.223, "formation_energy_eV_per_atom": -0.223, "structure_is_by_analogy": true}, {"formula": "Hf5Zn39", "space_group": "C2/m", "share_of_atoms": 0.085, "formation_energy_eV_per_atom": -0.155, "structure_is_by_analogy": true}], "energy_above_that_mixture_meV_per_atom": 80}, "notes_on_the_results": {"notes": ["No lower state came from starting with parallel spins."]}, "run_times": {"relaxation_and_ground_state": ["The learned potential PET-MAD, first guess at the structure, which DFT may not use (8 atoms): 11 s on 4 vCPUs (Intel Xeon).", "r²SCAN single point, 5 runs (8 atoms): from 15 s (240 k-points, light settings) to 30 s (672 k-points) on 4 vCPUs (Intel Xeon), summing to 2.0 min.", "r²SCAN relaxation, 2 runs (8 atoms): 15 s (300 k-points, 8 steps) and 19 s (672 k-points, 5 steps) on 16 vCPUs (Intel Xeon).", "r²SCAN single point with band energies (8 atoms, 360 k-points, bands at 315 k-points): 15 s on 16 vCPUs (Intel Xeon).", "r²SCAN single point with density of states (8 atoms, 180 k-points, 1,440-point k-mesh for the density of states): 7 s on 16 vCPUs (AMD EPYC).", "r²SCAN+SOC single point with density of states (8 atoms, 180 k-points, 1,440-point k-mesh for the density of states): 34 s on 16 vCPUs (Intel Xeon).", "Together these used 33 vCPU-minutes."]}}